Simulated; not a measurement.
{"formula": "Cs2(N3)I", "space_group": "P4/mbm", "property": "spin–orbit splittings at the band edges", "method": {"name": "r²SCAN with spin–orbit coupling", "program": "dft", "known_error": "In our tests on 11 semiconductors with no atom heavier than tellurium, r²SCAN's split-off energies were typically 5% under the measured ones (in Carrier and Wei, arXiv:cond-mat/0403409), while its gaps are usually too narrow, and its spin splittings have had only one test against measurement (Sakano et al., arXiv:1205.3005)."}, "notes": ["The bands, and so the gap, were made self-consistent with spin–orbit coupling, with no atom moved.", "The crystal has an inversion, which with time reversal keeps every level twofold, so no band's spins are split.", "The remaining notes are on the crystal's structure and ground state.", "r²SCAN makes azides too stable beside N₂. So an azide can seem stable though the real one would release energy by giving off N₂.", "The gap in r²SCAN+rVV10 is typically 20 to 30% too narrow, by our tests.", "With spin–orbit coupling a gap in r²SCAN+rVV10 is usually too narrow, so it needn't be nearer the real one than the gap without."], "structure": {"cell": {"a": 6.471, "c": 8.374}, "sites": [["Cs", "4e", 0, 0, 0.2606], ["N", "2c", 0, 0.5, 0.5], ["N", "4h", 0.1287, 0.6287, 0.5], ["I", "2d", 0, 0.5, 0]], "relaxed_in": "r²SCAN+rVV10", "starting_structure": "a calculated one from the Alexandria database"}, "values": {"r²SCAN_gap_without_the_coupling_eV": 4.58, "r²SCAN_gap_with_the_coupling_eV": 4.45, "valence_top_at": "Z", "conduction_bottom_at": "Z", "valence_spin_splitting_meV": 0, "valence_spin_splitting_coefficient_α_eV_Å": 0, "conduction_spin_splitting_meV": 0, "conduction_spin_splitting_coefficient_α_eV_Å": 0}, "ground_state": {"method": "r²SCAN+rVV10", "program": "dft", "energy_above_hull_meV_per_atom": 0, "magnetic_order": "none"}, "notes_on_the_results": {"notes": ["Without the coupling, neither edge is a threefold level that lies clear of the other bands, so no split-off energy is given."]}, "run_times": {"this_property": ["r²SCAN single point, 2 runs (12 atoms): 14 s (96 k-points) and 18 s (36 k-points) on 4 vCPUs (Intel Xeon).", "r²SCAN single point with band energies, 3 runs (12 atoms, 36 k-points): from 13 s (bands at 7 k-points) to 25 s (bands at 44 k-points) on 4 vCPUs (Intel Xeon), summing to 53 s.", "r²SCAN+SOC single point with band energies (12 atoms, 36 k-points, with a search for the band edges over many further k-points): 20 s on 16 vCPUs (Intel Xeon).", "Together these used 11 vCPU-minutes."]}}